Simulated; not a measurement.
{"formula": "Pd3Ga2", "space_group": "R-3m", "property": "optical response and colour of a metal", "method": {"name": "r²SCAN", "program": "dft", "known_error": "In our tests on 21 metals, its reflectance near 633 nm missed the measured one by 4 percentage points in the median, but by 19 to 28 in copper, TiN and AuAl₂, and in an earlier test by 38 in VN."}, "notes": ["The spectrum is that of independent particles, without local fields or spin–orbit coupling. The free electrons' damping isn't calculated, but taken as 0.1 eV. The transitions between bands are smeared by 0.1 eV, and their lifetimes, which would smooth peaks and dips, are left out.", "A reflectance is a flat surface's at normal incidence, and the colour is that of its mirror reflection in daylight. They and ε are means over polarisations. The film is free-standing and has that mean ε, and the sunlight is AM1.5G. The sphere is far smaller than the wavelength, and a value for a range is a mean over photon energy.", "The lowest plasmon is taken as the first energy at which ε₁ rises through zero with an ε₂ under 2, or under 5 if that zero is sharp. The strongest peak of energy loss can lie far higher. Over 8 eV ε₁ often grazes zero, so the plasmon can be many eV wide, and another zero could have counted. Its energy hasn't been tested against measurement."], "values": {"unscreened_plasma_energy_of_free_electrons_eV": 6.25, "least_unscreened_plasma_energy_over_polarisations_eV": 4.58, "polarisation_of_plasmon_and_onset": "across c", "lowest_plasmon_eV": 12.5, "interband_onset_eV": null, "reflectance_percent": {"450 nm": 42, "550 nm": 57, "633 nm": 65, "650 nm": 66}, "permittivity_at_633_nm": {"ε1": -9.2, "ε2": 13}, "interband_ε2": {"0.5 eV": 25, "0.75 eV": 29, "1 eV": 26, "1.25 eV": 29, "1.5 eV": 22, "2 eV": 12, "3 eV": 9.0, "5 eV": 7.5}, "plasmonic_quality_−ε1/ε2_at_633_nm": 0.72, "colour_CIELAB": {"L*": 80, "a*": 5, "b*": 15, "C*": 16}, "sunlight_absorbed_by_an_opaque_piece_percent": 36, "daylight_through_a_10_nm_film_percent": 39, "width_of_hyperbolic_range_eV": 0.0, "absorption_of_a_small_sphere_in_water_um2_per_um3": {"400 to 700 nm": 25, "700 to 1350 nm": 4.3}, "mean_interband_ε2_from_800_to_2500_nm": 27}, "structure": {"cell": {"a": 4.218, "c": 14.278}, "sites": [["Pd", "3a", 0, 0, 0], ["Pd", "6c", 0, 0, 0.2166], ["Ga", "6c", 0, 0, 0.4026]], "relaxed_in": "r²SCAN", "starting_structure": "a calculated one from the Alexandria database"}, "ground_state": {"method": "r²SCAN", "program": "dft", "energy_above_hull_meV_per_atom": 37, "magnetic_order": "none"}, "notes_on_the_results": {"notes": ["The free electrons' plasma energy is 6.25 eV (6.9 across c and 4.6 along c). The plasmon is given for light polarised across c, where the crystal conducts best. That polarisation's ε₁ first rises through zero at 3.35 eV, but with an ε₂ of 8.4 that is too damped to count as a plasmon. The lowest zero that is sharp, or has little loss, is the plasmon at 12.50 eV.", "Up to 8 eV, the mean ε₂ of the transitions between bands has a local peak of 32 at 0.7 eV. For light polarised across c, the ε₂ of the transitions between bands is already over 1 at 0.3 eV, the lowest energy that is looked at, so no onset is given. A clear window, in which it stays under 1 just above the plasmon, is looked for only where the plasmon lies under 5 eV.", "At 633 nm, depending on the polarisation, it reflects 68% across c and 60% along c, a contrast of 8 points.", "The absorption of a small sphere of it in water has no strong, clear peak between 0.5 and 5 eV, but rises to 52 μm² per μm³ by 5 eV. The sphere's plasmon needs ε₁ near −3.5 and a small ε₂.", "From 5.22 eV to 5.98 eV, ε₁ is negative for one polarisation and positive for another, and that is the widest of several such stretches. But to count as hyperbolic it has to be larger in size than ε₂ in both, and no such range is 0.05 eV wide. Within that stretch it comes nearest at 5.52 eV, where ε is −0.54 + 6.6i across c and 0.99 + 7.8i along c.", "The remaining notes are on the crystal's structure and ground state.", "The crystal's relaxation began in space group C2/m with 5 atoms in the primitive cell, and ended within 0.03 Å of the higher symmetry of space group R-3m."]}, "run_times": {"this_property": ["r²SCAN single point with independent-particle optics (5 atoms, 800 k-points, 80 bands, k·p interpolation between the k-points): 75 s on 4 vCPUs (Intel Xeon)."]}}